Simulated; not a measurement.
{"formula": "C10H9O3N2Cl·H2O", "space_group": "P1", "property": "band gap", "method": {"name": "HSE06, without phonons or spin–orbit coupling, but for the values that name the coupling", "program": "dft", "known_error": ""}, "notes": ["Coordinates of k are in the reciprocal axes of the conventional cell."], "values": {"band_gap_eV": 3.78, "gap_type": "direct", "valence_top_at": "zone-boundary point k = (0, 0, 0.5)", "conduction_bottom_at": "zone-boundary point k = (0, 0, 0.5)", "least_direct_gap_eV": 3.78, "band_gap_with_spin_orbit_eV": 3.78}, "structure": {"cell": {"a": 6.519, "b": 6.813, "c": 6.961, "alpha": 74.84, "beta": 81.81, "gamma": 61.64}, "sites": [["C", "1a", 0, 0, 0], ["C", "1a", 0.0094, 0.3719, 0.3891], ["C", "1a", 0.0858, 0.3786, 0.8687], ["C", "1a", 0.2097, 0.9764, 0.9059], ["C", "1a", 0.2548, 0.1648, 0.8383], ["C", "1a", 0.4846, 0.1237, 0.7422], ["C", "1a", 0.585, 0.6821, 0.4061], ["C", "1a", 0.7624, 0.4385, 0.458], ["C", "1a", 0.8337, 0.2155, 0.0265], ["C", "1a", 0.8746, 0.4049, 0.9618], ["H", "1a", 0.0366, 0.7355, 0.4407], ["H", "1a", 0.0862, 0.0455, 0.4485], ["H", "1a", 0.1166, 0.527, 0.8232], ["H", "1a", 0.3413, 0.8104, 0.8831], ["H", "1a", 0.3751, 0.472, 0.6105], ["H", "1a", 0.44, 0.6993, 0.3294], ["H", "1a", 0.5127, 0.7511, 0.5393], ["H", "1a", 0.6593, 0.7872, 0.3101], ["H", "1a", 0.7439, 0.5718, 0.9829], ["H", "1a", 0.9078, 0.872, 0.6064], ["H", "1a", 0.9658, 0.8539, 0.0524], ["O", "1a", 0.0561, 0.8137, 0.531], ["O", "1a", 0.0771, 0.5175, 0.3247], ["O", "1a", 0.155, 0.1552, 0.3986], ["O", "1a", 0.6461, 0.9293, 0.7542], ["N", "1a", 0.513, 0.3118, 0.6384], ["N", "1a", 0.727, 0.2713, 0.5628], ["Cl", "1a", 0.5694, 0.2511, 0.1428]], "relaxed_in": "r²SCAN+rVV10", "starting_structure": "a measured one from the Crystallography Open Database"}, "ground_state": {"method": "r²SCAN+rVV10", "program": "dft", "energy_above_hull_meV_per_atom": 255, "band_gap_eV": 3.0, "magnetic_order": "none"}, "notes_on_the_results": {"notes": ["The valence bands are as high at the zone-boundary point k = (0, 0.5, 0.5), to within 0.01 eV.", "Spin–orbit coupling doesn't change the gap in r²SCAN on this structure, and so is taken not to change HSE06's.", "The remaining notes are on the crystal's structure and ground state.", "Its volume ends 5% smaller than in the measured structure from which it began. The calculation leaves out thermal and zero-point expansion."]}, "run_times": {"this_property": ["HSE06 single point with band energies (28 atoms, 3×3×3 k-mesh, bands at 7 k-points): 19 s on 16 vCPUs (AMD EPYC).", "r²SCAN single point, 2 runs (28 atoms): 7 s (48 k-points) and 22 s (180 k-points) on 16 vCPUs (AMD EPYC).", "r²SCAN single point with band energies, 2 runs (28 atoms, 48 k-points): 12 s (bands at 45 k-points) and 22 s (bands at 154 k-points) on 16 vCPUs (AMD EPYC).", "r²SCAN+SOC single point with band energies (28 atoms, 48 k-points, with a search for the band edges over many further k-points): 47 s on 16 vCPUs (AMD EPYC).", "Together these used 34 vCPU-minutes.", "Of these, the runs added for a study of the band edges with spin–orbit coupling (methods run: r²SCAN, r²SCAN+SOC) used 29 vCPU-minutes.", "A calculation may also rest on runs that weren't added for it."]}}